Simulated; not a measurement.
{"property": "capture of carriers at a defect's level", "host": "wurtzite ZnO", "formula": "ZnO", "space_group": "P6_3mc", "defect": "P on a site of O", "symbol": "P_O", "level": "(+3/+2)", "method": "Every value is calculated by DFT, and not measured, in our plane-wave PAW DFT code. Each is under its method's name: the screened hybrid HSE06; DD-r²SCAN, which is r²SCAN with a share of 1/ε∞ = 0.229 of unscreened exact exchange; the middle-range hybrid HISS; or plain r²SCAN, whose gap is too narrow. The cell has 140 sites, on r²SCAN's lattice, with one mean-value k-point and smooth cutoffs centred on 510 eV (HSE06 and HISS) and 540 eV (DD-r²SCAN and r²SCAN). Each charge's start came from a search of many sites, shapes and spins in r²SCAN and HSE06. HSE06 relaxed those starts. To find two states that a downhill path joins, one charge's structure is then given the other charge and relaxed. Each method relaxed both states at those spins, and followed each along the line through the minima, with closed shells kept unpolarised. Lower electronic states were searched for at both minima's structures, and not at the other points. The points take a looser SCF tolerance than the default, which moved a test's energy by under 0.2 meV. Where the carrier leaves its orbital on the defect, the difference of the two curves is extended as a straight line. Levels have Kumagai and Oba's correction (Phys. Rev. B 89, 195205), and count from that method's own band edges. The ions beyond the cell are added, as a second vibration that a point charge displaces, to the relaxation energies, Huang–Rhys factors, light, barriers and cross-sections. Cross-sections follow Alkauskas, Yan and Van de Walle (Phys. Rev. B 90, 075202), on each method's anharmonic curves. All take HSE06's electron–phonon coupling with the bands within 26 meV of the edge, uncorrected for the cell's charge, and a point charge's Sommerfeld factor at HSE06's harmonic mean mass. That analysis is by our own code. There is no spin–orbit coupling, dispersion term, vibrational entropy or narrowing of the gap by vibrations.", "lab_check": {"result": "This kind missed most of the marks that were set before it was compared with measurements. Only its levels passed. The figures are HSE06's, mostly for Si, Ge and GaN, and no gate oxide or silicon nitride was checked.", "levels": "Passed in HSE06 and DD-r²SCAN, and missed in the other two. 55 of 57 were found, and missed by 0.13 eV on average (10% of the gap), and by up to 0.67. DD-r²SCAN's missed by 0.13, HISS's by 0.18 and r²SCAN's by 0.28. Differences within a host missed by 0.14 eV, which is 90% of their mean size, though those over 0.2 eV had the right sign in 93% of pairs. The only three in oxides (Ga₂O₃ and ZnO) were all about 0.4 eV too shallow (34 to 71% of their depth). HSE06's gaps of GaN and AlN are 8% too narrow, and the other hybrids' 5 to 16% too wide. Oxides' gaps may be further off.", "relaxation_energies": "Missed. 20 were too large by 0.17 eV on average (53% of the measured mean), as an offset and not a factor, and the other hybrids' were larger still. In GaN about 0.07 eV of that comes from how the measured ones are defined. Changes within a host were good to 28%, and those over 0.1 eV had the right sign in 96% of pairs. Ten phonon energies were 37% too low, largely as they leave out the ions beyond the cell.", "light": "Missed. All 16 energies were too low, by 0.45 eV on average (17%; DD-r²SCAN's missed by 12% and HISS's by 11%) and by up to 1.3 in ZnO, though changes over 0.2 eV within a host all had the right sign. Ten widths in GaN were within 11% on average, but their order was unreliable.", "cross_sections": "Missed badly. 30 of 44 got a value. The 16 that release under three times their relaxation energy were off by a median factor of 10, and by up to 10⁵. The other 14 were off by a median factor of about 6,000, and by up to 10¹⁰ or more, nearly all too low, as were all 7 at attractive centres.", "barriers": "Missed. The cross-sections' own had a value for only 11, which missed by 0.02 eV on average, or as much as their size. Of the 16 classical barriers on the curves, 8 were under 0.1 eV, and the rest were 0.12 to 2.3 eV. So a high barrier or a small cross-section here doesn't show that the real capture is slow."}, "known_error": "A random sample, of 69 levels of 25 defects, was repeated in HSE06 in a cell about twice as large, at one k-point. In gaps over 2 eV the levels moved by 0.3% of the gap on average, the relaxation energies by 1.5% of their mean and the barriers by 5% of theirs. In narrower gaps those were 1.3%, 7% and 27%, the last mostly in a few cases. Cross-sections typically moved under twofold, but at worst by over 10⁵ (in Ge). By the later, fuller set of those repeats, about one in nine distances between the minima, and one in seven Huang–Rhys factors, moved by 10% or more. Searching 26 crossings in all coordinates changed their barriers by about 20% of their mean, and lowered 5 by over 0.1 eV. In a small cell, VASP's HSE06 repeated 172 sums of the two relaxation energies to 0.3% of their mean in the wider gaps, and to 0.5% in the narrower. In one more it ended in another electronic state, and was 55% higher. A barrier that rests on an extended curve is rough. Searching 47 defects again, with three times the random moves, found a state that was over 0.1 eV lower at 5 of their 154 stable charges (3%), all in oxides.", "definitions": "Q is the mass-weighted distance along the straight line from the higher charge's minimum (x = 0) to the lower's (x = 1). A charge's relaxation energy is its energy at the other's structure above its own minimum. Its phonon energy is from the cell's curvature along Q about that minimum, and its Huang–Rhys factor counts the phonons in its relaxation. A barrier on the curves is the least classical energy at which the two states meet, with the carrier at its band's edge. Tunnelling or a crossing off the line can make a real activation energy far lower, and a repulsive centre's field adds to it. Marcus's is (released − λ)²/4λ, for the mean relaxation energy λ, where the two are within twofold. A capture is inverted if it releases more than the final charge's relaxation energy. Light's energies are vertical ones, between the level and that band's edge. They're given where they lie in the gap and both charges keep the carrier on the defect, and don't show that it glows. A width is at half height, for a Gaussian. It takes one vibration along the line for all those in the cell, and so is narrower than they would give wherever soft and stiff ones both take part. A cross-section is for direct capture by many phonons alone, into one final structure, and is the coefficient over √(3kT/m), with the density-of-states mass. It leaves out capture through excited or hydrogen-like states, other vibrations, Auger capture and light, so a real one can be far larger. The carrier is taken to be in its band, though many oxides trap holes by themselves. A host's atom between the sites, with an empty site beside it, has sometimes just swung aside by about 1 Å, with its bonds whole. A small v is a vacancy.", "notes_with_values_in_HSE06_unless_they_name_another_method": ["Some of these results are doubtful; see the notes after them."], "band_gap_eV": {"HSE06": 2.54, "DD-r²SCAN": 3.35, "HISS": 3.46, "r²SCAN": 1.26}, "level_above_valence_band_eV": {"HSE06": 2.0, "DD-r²SCAN": 2.31, "HISS": 2.48, "r²SCAN": 0.96}, "distance_between_the_minima_u½Å": {"HSE06": 17.58, "DD-r²SCAN": 17.59, "HISS": 17.42, "r²SCAN": 17.95}, "longest_move_of_an_atom_Å": {"HSE06": 1.76, "DD-r²SCAN": 1.76, "HISS": 1.74, "r²SCAN": 1.78}, "part_of_each_relaxation_energy_from_ions_beyond_the_cell_eV": 0.21, "states": [{"charge": 3, "net_spin_μB": 0, "structure_in_HSE06": "One Zn lies between the sites, with 2 O at 1.89 to 2.05 Å, 1 P at 2.24 Å and 3 Zn at 2.56 to 2.69 Å. One P lies 0.91 Å from a 4-fold site of Zn, with 2 O at 1.63 Å and 2 Zn at 2.24 to 2.42 Å. A 4-fold site of O is empty, 1.81 Å from the Zn and 1.65 Å from the P. Those two atoms are 2.24 Å apart.", "relaxation_is_a_rough_one_from_an_extended_curve_in": "r²SCAN", "relaxation_energy_eV": {"HSE06": 2.54, "DD-r²SCAN": 2.56, "HISS": 2.75, "r²SCAN": 1.99}, "phonon_energy_meV": {"HSE06": 42, "DD-r²SCAN": 43, "HISS": 45, "r²SCAN": 41}, "Huang_Rhys_factor": {"HSE06": 58.0, "DD-r²SCAN": 58.0, "HISS": 60.0, "r²SCAN": 47.0}}, {"charge": 2, "net_spin_μB": 1, "structure_in_HSE06": "One Zn lies between the sites, with 3 O at 1.91 to 2.16 Å, 1 P at 2.20 Å and 2 Zn at 2.64 to 2.65 Å. One P lies between the sites, with 1 O at 1.64 Å and 4 Zn at 2.20 to 2.70 Å. A 4-fold site of O is empty, 2.42 Å from the Zn and 1.21 Å from the P. A 4-fold site of Zn is empty, 1.14 Å from the Zn and 1.25 Å from the P. The two empty sites are 1.97 Å apart. Those two atoms are 2.20 Å apart.", "relaxation_is_a_rough_one_from_an_extended_curve_in": "HSE06, DD-r²SCAN, HISS and r²SCAN", "relaxation_energy_eV": {"HSE06": 1.72, "DD-r²SCAN": 1.79, "HISS": 2.01, "r²SCAN": 1.45}, "phonon_energy_meV": {"HSE06": 27, "DD-r²SCAN": 27, "HISS": 28, "r²SCAN": 27}, "Huang_Rhys_factor": {"HSE06": 58.0, "DD-r²SCAN": 60.0, "HISS": 67.0, "r²SCAN": 49.0}}], "electron_capture": {"reaction": "P_O(+3) + e⁻ → P_O(+2)", "centre": "attractive", "energy_released_eV": {"HSE06": 0.54, "DD-r²SCAN": 1.04, "HISS": 0.98, "r²SCAN": 0.3}, "barrier_rests_on_an_extended_curve_in": "HSE06, DD-r²SCAN, HISS and r²SCAN", "Marcus's_barrier_eV": {"HSE06": 0.3, "DD-r²SCAN": 0.15, "HISS": 0.21, "r²SCAN": 0.29}, "doubts_on_the_cross_section": "An attractive centre often captures much faster through its hydrogen-like states.", "direct_multiphonon_cross_section_at_300_K_cm²": {"HSE06": "under 1e-24", "DD-r²SCAN": 7.4e-20, "HISS": "under 1e-24", "r²SCAN": "under 1e-24"}, "in_HSE06": {"coupling_eV_per_u½Å": 0.0084, "coupling_taken_at": "P_O(+2)", "Sommerfeld_factor_at_300_K": 27.0}}, "hole_capture": {"reaction": "P_O(+2) + h⁺ → P_O(+3)", "centre": "repulsive", "energy_released_eV": {"HSE06": 2.0, "DD-r²SCAN": 2.31, "HISS": 2.48, "r²SCAN": 0.96}, "barrier_rests_on_an_extended_curve_in": "r²SCAN", "barrier_on_the_curves_eV": {"DD-r²SCAN": 0.07, "HISS": 0.08}, "Marcus's_barrier_eV": {"HSE06": 0.0, "DD-r²SCAN": 0.0, "HISS": 0.0, "r²SCAN": 0.08}, "no_cross_section": "No usable electron–phonon coupling was obtained."}, "agreement_between_methods": {"the_level_lies": {"in the gap's upper half": "HSE06, DD-r²SCAN, HISS and r²SCAN"}, "the_lower_barrier_on_the_curves_is": {"the hole's": "HSE06, DD-r²SCAN and HISS", "the electron's": "r²SCAN"}, "the_electron's_capture_is": {"not inverted": "HSE06, DD-r²SCAN, HISS and r²SCAN"}, "the_hole's_capture_is": {"not inverted": "HSE06, DD-r²SCAN, HISS and r²SCAN"}, "range_of_λ_among_the_hybrids_as_percent_of_its_mean": 11}, "atoms_in_HSE06": {"orbital_that_takes_the_carrier": "By Löwdin's projections at x = 0.5 and one k-point, which can make like atoms differ, it has 48% on P1 (mostly p), 19% on O1 (mostly p), 7% on O2 (mostly p) and 6% on Zn3 (mostly s), and 2% on the half of the atoms that is furthest from the defect.", "bonds_and_near_distances_that_change_most_Å_from_+3_to_+2": ["Zn1–O4 2.054 → 3.998", "O1–P1 1.626 → 3.176", "Zn3–Zn1 2.695 → 3.990", "Zn1–O1 3.122 → 1.918", "Zn3–P1 3.614 → 2.434", "Zn1–Zn5 3.742 → 2.645"], "columns": "atom | place at x = 0, in Å from the defect's middle | move to x = 1, in Å | moments at x = 0 and 1, in μB | Bader charges likewise", "nearest_atoms": ["P1 | 0.82 -0.55 0.62 | -0.85 0.28 0.18 | 0.00 0.48 | 1.41 0.41", "Zn1 | -0.22 1.15 -0.41 | 1.66 -0.54 -0.18 | 0.00 0.02 | 0.87 1.09", "O1 | 2.31 -0.65 -0.04 | 0.58 0.01 -0.37 | 0.00 0.01 | -1.47 -1.29", "O2 | 1.00 0.10 2.11 | -0.37 0.02 0.14 | 0.00 0.11 | -1.47 -1.44", "O3 | 0.92 2.66 -0.41 | 0.18 -0.17 -0.02 | 0.00 0.01 | -1.29 -1.29", "O4 | -2.02 2.14 -0.26 | -0.20 0.03 0.05 | 0.00 0.04 | -1.29 -1.29", "Zn2 | -0.44 -2.61 0.55 | -0.21 0.02 0.04 | 0.00 0.07 | 1.19 1.19", "Zn4 | -0.62 -0.63 -2.75 | 0.06 0.07 0.06 | 0.00 0.00 | 1.26 1.27", "O5 | -2.22 0.32 2.42 | -0.14 0.02 0.13 | 0.00 0.04 | -1.29 -1.29", "Zn5 | 2.55 -0.59 -2.22 | 0.29 -0.12 -0.18 | 0.00 0.00 | 1.33 1.30"]}, "curves_in_HSE06": {"columns": "x | Q in u½Å | the cell's energy in eV above its own minimum, of P_O(+3) | of P_O(+2). Brackets mark a point that the curve leaves out, as one charge's electrons are changing their state there or before it, and a dash one that wasn't obtained.", "points": ["-0.18 | -3.13 | 2.658 | (2.945)", "-0.14 | -2.45 | 1.447 | (1.724)", "-0.10 | -1.72 | 0.631 | (0.898)", "-0.06 | -1.08 | 0.226 | (0.482)", "0.00 | 0.00 | 0.000 | (0.239)", "0.10 | 1.76 | 0.412 | (0.619)", "0.20 | 3.52 | 1.357 | (1.510)", "0.30 | 5.28 | 2.498 | (2.458)", "0.40 | 7.03 | 3.512 | 3.012", "0.50 | 8.79 | 4.090 | 3.104", "0.60 | 10.55 | 4.088 | 2.677", "0.70 | 12.31 | 3.621 | 1.859", "0.80 | 14.07 | 2.988 | 0.950", "0.90 | 15.83 | 2.491 | 0.260", "1.00 | 17.58 | 2.331 | 0.000", "1.07 | 18.90 | 2.513 | 0.162", "1.14 | 20.10 | (2.918) | 0.616", "1.21 | 21.31 | (3.681) | 1.423", "1.28 | 22.51 | – | 2.637"]}, "host_crystal": {"primitive_cell_Å": ["3.2354 0.0000 0.0000", "-1.6177 2.8020 0.0000", "0.0000 0.0000 5.2115"], "supercell_matrix": [[2, 4, -1], [1, -3, -1], [-4, -3, -1]], "nearest_image_Å": 12.4, "means_over_directions_in_r²SCAN": {"optical_permittivity": 4.36, "static_permittivity": 9.08, "mean_longitudinal_optical_phonon_meV": 70}, "masses_of_one_band_and_valley_in_HSE06": {"electron": {"density_of_states": 0.25, "harmonic_mean": 0.25}, "hole": {"density_of_states": 1.7, "harmonic_mean": 0.7}}}, "notes_on_the_results": {"notes_with_values_in_HSE06_unless_they_name_another_method": ["This P_O(+3) lies 0.15 eV above the lowest that was found at that charge, and so is metastable. The level between the two charges' lowest states is at 2.15 eV from the valence band's edge.", "The search for starts, in HSE06 or r²SCAN, met a state a little under its own lowest P_O(+3), at this charge or another, in which the host had rearranged further or another defect had formed. That state wasn't taken as a start.", "At the other charge's structure P_O(+3) has a lower electronic state than the one whose values are given: by 0.34 eV in HSE06 (net spin 2 μB), 0.45 eV in DD-r²SCAN (net spin 2 μB) and 0.43 eV in HISS (net spin 2 μB).", "In P_O(+3) an atom has taken another's site.", "In P_O(+2), P has left its site.", "P_O(+2) is never the lowest charge (a negative U), by at least 0.63 eV: +3 and 0 are equal at 1.52 eV from the valence band's edge.", "In HSE06, DD-r²SCAN, HISS and r²SCAN a curve has a hump between the minima, so the straight line is a poor path, and its barriers, phonon energies and cross-sections may be far off."]}, "run_times": ["HSE06 relaxation and search for lower electronic states in our DFT code, 4 runs (140 atoms): 20 to 26 s each on one H100.", "HSE06 in our DFT code: both charges' relaxations, the points of both curves, and the searches for lower electronic states (140 atoms): 327 s on one H100.", "HSE06 relaxation of the perfect supercell, and band edges in the primitive cell, in our DFT code (140 atoms): 13 s on one H200.", "HSE06 electron–phonon couplings with the band edges in our DFT code (140 atoms): 76 s on one H100.", "DD-r²SCAN in our DFT code: both charges' relaxations, the points of both curves, and the searches for lower electronic states (140 atoms): 414 s on one H100.", "DD-r²SCAN relaxation of the perfect supercell, and band edges in the primitive cell, in our DFT code (140 atoms): 17 s on one H200.", "HISS in our DFT code: both charges' relaxations, the points of both curves, and the searches for lower electronic states (140 atoms): 294 s on one H100.", "HISS relaxation of the perfect supercell, and band edges in the primitive cell, in our DFT code (140 atoms): 26 s on one H200.", "r²SCAN in our DFT code: both charges' relaxations, the points of both curves, and the searches for lower electronic states (140 atoms): 1,212 s on 32 vCPUs (AMD EPYC 9755).", "r²SCAN relaxation of the perfect supercell, and band edges in the primitive cell, in our DFT code (140 atoms): 12 s on 32 vCPUs (AMD EPYC)."]}